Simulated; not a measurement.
{"material": "amorphous SiO₂/largely crystalline HfO₂ with an oxide layer of 50% Ta and 50% Zr, at 10.9×10¹⁴ cations/cm²", "family": "thinner and thicker dipole layers between amorphous silica and largely crystalline hafnia", "design": {"dopant": "Ta", "codopant": "Zr", "share": 50, "cations": 12}, "added_cations_1e14_per_cm2": {"Ta": 5.44, "Zr": 5.44}, "method": "Learned potentials made this structure. NEP89 quenched the two films, and PET-MAD relaxed them, and then, with every mass set to 25 u, melted the middle of the stack at 5000 K, held it at 3200 K for 4.5 ps, cooled it to 1400 K in 9 ps and then to 100 K, and relaxed it. r²SCAN at 500 eV (PAW, Γ point, dipole correction) then relaxed it for up to 12 steps, towards 0.12 eV/Å. Atoms tagged 0 stayed where the potentials put them, and those tagged 2 moved as one body. The undoped stacks' and crystalline oxides' values were calculated beforehand in the DFT code, with the same PAW files. A threshold shift is the vacuum step of a blank, which is the same stack with a layer of HfO₂, less this stack's. The blank's layer has as many cations as this one. What HSE06 adds to the blank is taken from a blank with eight. No cell was tested for whether bonds still join the silica to the hafnia.", "check_against_measurements": "At this dose the method failed its check. With La, Al and Y, mean shifts from the blank were 0.37 V off, where predicting no shift gives 0.29, though the three came out in the measured order. From the stack with no layer, which wasn't the check's zero, they were 0.20 V off. The measured values were interpolated or scaled from other doses, and the other elements and quantities are unchecked at this one. Measured with Ta alone, in other stacks: about +0.1 V from a cap of unknown dose (Sato et al., VLSI Symposium 2008). No measured shift was compared for Zr.", "limits": "There is no silicon channel, gate metal or fixed charge, and the layer was put at the interface by hand. The potentials have no explicit long-range electrostatics. PET-MAD's energies favour large dipoles more than r²SCAN's do, so it probably exaggerates differences between layers. The slab's free faces can set its gap. The melt's height is fixed by an assumed volume for each oxide, which the added thickness mostly repeats.", "note": "This is one small glass. Its step scatters from glass to glass by 0.6 to 1.2 V, depending on the layer, so only the mean of many is a prediction. A state's shares are as the DFT code divides it among the atoms, and another division would give other shares.", "zero_of_the_shifts": "The blank only adds HfO₂ to HfO₂, which should shift nothing, yet its vacuum step lies 0.41 ± 0.05 V from that of the stack with no layer, for an unknown cause. So the zero of these shifts is unsure by about that much, and those from the blank were mostly more negative than the measured ones. This layer's mean shift is negative from the blank and positive from the stack with no layer, so the calculation doesn't show which way it moves a threshold.", "threshold_shift_of_all_cells_V": {"mean": -0.177, "standard_error": 0.065, "cells": 128, "mean_from_the_stack_with_no_layer": 0.232}, "r2SCAN": {"vacuum_step_hafnia_less_silica_eV": -1.898, "slab_gap_eV": 3.544, "highest_filled_state_shares": {"O": 0.95, "Si": 0.0, "Hf": 0.04, "Zr": 0.01, "Ta": 0.01}, "lowest_empty_state_shares": {"O": 0.36, "Si": 0.0, "Hf": 0.19, "Zr": 0.04, "Ta": 0.41}, "threshold_shift_V": 0.088, "largest_force_left_eV_per_angstrom": 0.048, "dopants": {"Ta": {"effective_coordination_number": 4.9, "oxygen_bond_angstrom": 1.945, "share_of_its_oxygens_on_Si": 0.1, "share_of_its_oxygens_on_Hf": 0.53}, "Zr": {"effective_coordination_number": 5.02, "oxygen_bond_angstrom": 2.07, "share_of_its_oxygens_on_Si": 0.12, "share_of_its_oxygens_on_Hf": 0.46}}, "Si_O_Si_bridges": 43, "oxygens_on_one_Si": 10, "O_O_bonds": 0}, "structure_from_the_learned_potentials": {"cell_angstrom": [10.5, 10.5, 31.0], "elements": "O Si Si Si O O O Si O O O Si Si O Si O Si Si Si O Si O O Si O O O Si Si O O O O O Si O O Si O O Si O O O O Si O O Si O O O O Si O Si O O O Si Si O O Si O O O O O O O O Hf O O Hf O O O O Hf O O Hf Hf O Hf O O O Hf O Hf O O O O O Hf O Hf O O O Hf O O Hf O O Hf Hf O O Hf O O O O Hf Hf O O O O Hf O Hf O O Hf O O O Hf O O O Hf O Hf O O Hf Zr O O Ta O O O O O O O O Zr O O O O O Zr O O Zr O Ta Zr O O Ta O Zr O O Ta O O Ta O Ta O", "tags": "111000111110010001101110010110011100010110000011001010110000011100100001212122111212211222111112212121112212111121222211221111222212112222221121111111111111111111111111111111111111111", "positions_angstrom": [[5.194, 2.143, 12.822], [4.515, 4.661, 11.202], [6.693, 7.03, 9.234], [1.159, 3.825, 6.074], [6.919, 7.622, 6.089], [6.469, 1.469, 6.311], [10.449, 4.213, 10.105], [7.577, 4.388, 10.738], [0.555, 2.512, 15.2], [6.976, 1.0, 11.088], [2.419, 7.526, 14.221], [8.874, 3.632, 6.399], [10.361, 4.846, 8.574], [3.609, 8.686, 11.083], [3.841, 4.795, 5.877], [1.033, 4.197, 7.66], [7.846, 0.888, 6.988], [8.116, 1.39, 9.983], [3.288, 10.042, 10.275], [4.77, 3.497, 5.478], [6.066, 4.997, 19.778], [9.68, 0.857, 10.189], [0.865, 0.264, 13.888], [8.081, 8.376, 6.973], [1.217, 0.791, 8.31], [8.672, 4.362, 11.999], [1.856, 8.238, 7.491], [5.509, 0.88, 11.816], [0.436, 0.021, 9.508], [8.982, 2.022, 6.692], [10.392, 9.069, 8.943], [4.118, 6.144, 10.757], [6.113, 4.397, 11.43], [4.886, 0.77, 18.644], [2.26, 1.358, 7.208], [3.602, 4.779, 7.476], [3.718, 9.927, 8.701], [10.33, 4.118, 11.762], [2.317, 4.683, 5.285], [7.961, 3.023, 9.922], [3.959, 2.99, 13.497], [7.567, 8.204, 8.532], [1.594, 2.268, 6.059], [10.159, 4.002, 5.447], [4.715, 6.122, 5.556], [6.066, 3.047, 6.362], [4.98, 7.301, 12.913], [4.257, 0.726, 10.818], [0.318, 7.854, 7.967], [0.245, 6.421, 8.74], [1.696, 10.312, 10.535], [8.157, 9.908, 6.432], [0.418, 4.705, 17.945], [4.162, 3.597, 8.419], [0.623, 5.301, 12.508], [4.696, 7.535, 11.363], [7.372, 3.883, 5.837], [3.384, 2.216, 8.02], [7.768, 0.681, 8.574], [3.17, 9.232, 7.324], [5.41, 7.195, 6.566], [4.024, 3.73, 9.989], [7.56, 5.728, 9.784], [1.01, 1.859, 13.748], [5.585, 6.609, 8.081], [2.811, 0.039, 6.431], [3.723, 4.278, 12.54], [9.612, 7.793, 6.846], [8.996, 4.578, 7.722], [4.389, 8.449, 6.634], [5.712, 3.369, 7.933], [5.64, 10.15, 12.839], [4.258, 0.01, 25.286], [3.425, 8.833, 18.086], [5.731, 0.011, 23.901], [6.113, 1.485, 19.965], [2.966, 8.767, 25.658], [8.251, 7.009, 23.707], [2.801, 2.224, 16.903], [4.237, 8.888, 21.404], [1.903, 5.303, 19.262], [8.254, 3.51, 23.708], [9.503, 5.775, 21.611], [4.258, 3.51, 25.289], [6.843, 5.263, 24.193], [1.891, 5.858, 21.665], [1.461, 9.196, 15.06], [5.726, 7.011, 23.899], [0.159, 1.76, 25.709], [0.159, 8.761, 25.712], [7.75, 7.088, 21.417], [7.07, 5.202, 22.17], [8.448, 3.854, 21.658], [3.436, 6.631, 19.66], [2.017, 1.713, 22.042], [3.005, 0.011, 23.701], [5.406, 8.759, 25.714], [7.344, 10.364, 19.931], [9.51, 3.51, 25.29], [4.476, 1.282, 21.398], [1.592, 5.265, 24.187], [10.022, 0.854, 21.221], [4.384, 6.735, 16.441], [6.337, 8.659, 15.088], [1.596, 1.762, 24.186], [0.474, 7.013, 23.896], [9.44, 8.569, 21.763], [6.846, 1.76, 24.194], [7.625, 2.206, 18.716], [7.684, 4.616, 19.763], [3.828, 6.787, 21.682], [8.424, 10.304, 21.618], [5.73, 3.511, 23.902], [5.406, 0.923, 15.941], [1.595, 8.763, 24.185], [0.48, 0.012, 23.896], [0.157, 5.262, 25.712], [5.404, 5.262, 25.715], [3.558, 9.608, 15.246], [3.637, 3.203, 21.621], [9.508, 7.011, 25.289], [8.256, 0.004, 23.709], [1.736, 8.79, 22.081], [5.342, 3.574, 20.248], [7.371, 1.918, 21.823], [9.193, 3.598, 18.496], [3.003, 3.513, 23.705], [9.513, 0.008, 25.288], [8.217, 5.263, 25.663], [8.219, 1.763, 25.664], [1.228, 8.879, 18.194], [2.963, 5.266, 25.658], [10.002, 9.656, 18.711], [0.875, 7.156, 19.483], [6.844, 8.761, 24.192], [2.999, 7.02, 23.703], [0.478, 3.513, 23.897], [2.967, 1.763, 25.658], [4.255, 7.012, 25.287], [5.407, 1.76, 25.715], [0.369, 7.245, 21.401], [8.405, 9.772, 14.052], [8.217, 8.76, 25.665], [8.137, 9.088, 18.292], [0.87, 6.09, 14.33], [9.954, 3.379, 20.42], [8.23, 7.579, 19.605], [3.074, 10.297, 21.568], [9.778, 5.141, 15.142], [1.953, 4.746, 15.402], [8.553, 7.996, 16.621], [6.046, 7.79, 10.501], [6.336, 5.109, 15.699], [2.614, 2.129, 13.56], [8.291, 3.582, 16.702], [4.349, 3.586, 14.939], [8.004, 4.503, 14.759], [6.102, 8.459, 18.164], [6.945, 8.781, 22.149], [5.512, 3.092, 17.367], [2.13, 0.038, 19.935], [5.547, 5.475, 18.299], [3.726, 0.379, 17.031], [0.227, 2.694, 12.514], [4.312, 4.995, 22.142], [6.67, 0.09, 14.48], [7.394, 2.211, 14.852], [7.014, 1.964, 16.762], [0.818, 1.74, 20.13], [3.022, 4.704, 17.711], [1.675, 10.332, 16.806], [1.421, 3.424, 16.638], [5.795, 6.494, 20.502], [4.456, 7.897, 14.706], [2.28, 3.493, 20.17], [10.295, 7.914, 14.323], [8.397, 8.015, 14.787], [0.22, 2.248, 18.182], [7.716, 0.24, 16.886], [4.675, 7.401, 18.248], [1.059, 7.843, 16.585], [4.751, 4.544, 16.541], [7.817, 6.426, 13.985]]}, "structure_after_r2SCAN": {"cell_angstrom": [10.5, 10.5, 31.0], "elements": "O Si Si Si O O O Si O O O Si Si O Si O Si Si Si O Si O O Si O O O Si Si O O O O O Si O O Si O O Si O O O O Si O O Si O O O O Si O Si O O O Si Si O O Si O O O O O O O O Hf O O Hf O O O O Hf O O Hf Hf O Hf O O O Hf O Hf O O O O O Hf O Hf O O O Hf O O Hf O O Hf Hf O O Hf O O O O Hf Hf O O O O Hf O Hf O O Hf O O O Hf O O O Hf O Hf O O Hf Zr O O Ta O O O O O O O O Zr O O O O O Zr O O Zr O Ta Zr O O Ta O Zr O O Ta O O Ta O Ta O", "tags": "111000111110010001101110010110011100010110000011001010110000011100100001212122111212211222111112212121112212111121222211221111222212112222221121111111111111111111111111111111111111111", "positions_angstrom": [[5.229, 2.179, 12.759], [4.535, 4.705, 11.16], [6.701, 7.03, 9.219], [1.159, 3.825, 6.074], [6.919, 7.622, 6.089], [6.469, 1.469, 6.311], [10.423, 4.198, 10.072], [7.59, 4.416, 10.734], [0.657, 2.695, 15.105], [6.958, 0.972, 11.073], [2.559, 7.743, 14.066], [8.874, 3.632, 6.399], [10.361, 4.846, 8.574], [3.621, 8.703, 11.076], [3.841, 4.795, 5.877], [1.033, 4.197, 7.66], [7.846, 0.888, 6.988], [8.113, 1.382, 9.987], [3.271, 10.048, 10.264], [4.77, 3.497, 5.478], [6.224, 5.304, 19.513], [9.676, 0.859, 10.187], [0.847, 0.411, 13.782], [8.081, 8.376, 6.973], [1.217, 0.791, 8.31], [8.701, 4.45, 11.998], [1.856, 8.238, 7.491], [5.473, 0.883, 11.775], [0.429, 0.02, 9.505], [8.982, 2.022, 6.692], [10.392, 9.069, 8.943], [4.123, 6.17, 10.669], [6.131, 4.462, 11.431], [5.076, 1.029, 18.42], [2.26, 1.358, 7.208], [3.602, 4.779, 7.476], [3.718, 9.927, 8.701], [10.371, 4.216, 11.714], [2.317, 4.683, 5.285], [7.955, 3.02, 9.971], [4.005, 3.051, 13.429], [7.567, 8.204, 8.532], [1.594, 2.268, 6.059], [10.159, 4.002, 5.447], [4.715, 6.122, 5.556], [6.066, 3.047, 6.362], [5.044, 7.265, 12.834], [4.213, 0.757, 10.794], [0.318, 7.854, 7.967], [0.245, 6.421, 8.74], [1.683, 10.296, 10.533], [8.157, 9.908, 6.432], [0.538, 5.014, 17.699], [4.162, 3.597, 8.419], [0.7, 5.445, 12.314], [4.709, 7.543, 11.304], [7.372, 3.883, 5.837], [3.384, 2.216, 8.02], [7.768, 0.681, 8.574], [3.17, 9.232, 7.324], [5.41, 7.195, 6.566], [4.055, 3.725, 9.987], [7.578, 5.737, 9.761], [1.059, 1.989, 13.676], [5.585, 6.609, 8.081], [2.811, 0.039, 6.431], [3.729, 4.332, 12.481], [9.612, 7.793, 6.846], [8.996, 4.578, 7.722], [4.389, 8.449, 6.634], [5.712, 3.369, 7.933], [5.59, 10.168, 12.822], [4.479, 0.343, 25.01], [3.559, 9.104, 17.92], [5.951, 0.344, 23.626], [6.286, 1.778, 19.708], [3.186, 9.1, 25.383], [8.471, 7.342, 23.431], [2.939, 2.448, 16.807], [4.426, 9.204, 21.098], [2.014, 5.598, 19.018], [8.475, 3.843, 23.432], [9.675, 6.082, 21.337], [4.479, 3.843, 25.013], [7.063, 5.596, 23.917], [2.06, 6.14, 21.501], [1.588, 9.387, 14.916], [5.946, 7.344, 23.623], [0.38, 2.093, 25.434], [0.38, 9.094, 25.436], [7.934, 7.412, 21.122], [7.251, 5.529, 21.889], [8.612, 4.165, 21.379], [3.579, 6.869, 19.429], [2.207, 2.036, 21.776], [3.226, 0.344, 23.425], [5.627, 9.092, 25.438], [7.519, 10.676, 19.668], [9.731, 3.843, 25.014], [4.659, 1.607, 21.149], [1.813, 5.598, 23.911], [10.212, 1.196, 20.989], [4.498, 7.014, 16.254], [6.498, 8.901, 14.966], [1.816, 2.095, 23.91], [0.695, 7.346, 23.62], [9.629, 8.888, 21.46], [7.066, 2.093, 23.918], [7.795, 2.488, 18.441], [7.839, 4.924, 19.486], [4.001, 7.093, 21.42], [8.617, 10.624, 21.335], [5.951, 3.844, 23.626], [5.523, 1.193, 15.734], [1.815, 9.096, 23.909], [0.7, 0.345, 23.62], [0.378, 5.595, 25.436], [5.624, 5.595, 25.439], [3.669, 9.845, 15.087], [3.824, 3.539, 21.353], [9.729, 7.344, 25.013], [8.477, 0.337, 23.433], [1.94, 9.116, 21.817], [5.512, 3.888, 20.001], [7.553, 2.23, 21.568], [9.31, 3.916, 18.214], [3.224, 3.846, 23.429], [9.734, 0.341, 25.012], [8.437, 5.596, 25.387], [8.44, 2.096, 25.388], [1.353, 9.182, 18.024], [3.184, 5.6, 25.382], [10.121, 9.977, 18.498], [1.049, 7.464, 19.305], [7.064, 9.094, 23.916], [3.219, 7.353, 23.427], [0.698, 3.846, 23.621], [3.187, 2.096, 25.382], [4.476, 7.345, 25.011], [5.628, 2.093, 25.439], [0.547, 7.536, 21.217], [8.505, 9.973, 13.771], [8.437, 9.093, 25.389], [8.284, 9.387, 18.01], [1.026, 6.292, 14.105], [10.114, 3.707, 20.142], [8.377, 7.875, 19.312], [3.269, 10.616, 21.291], [9.878, 5.374, 14.846], [2.057, 4.948, 15.183], [8.722, 8.242, 16.396], [6.059, 7.82, 10.464], [6.377, 5.339, 15.378], [2.672, 2.177, 13.483], [8.38, 3.896, 16.441], [4.405, 3.687, 14.844], [8.105, 4.754, 14.465], [6.239, 8.775, 17.908], [7.142, 9.106, 21.874], [5.656, 3.379, 17.183], [2.303, 0.369, 19.672], [5.686, 5.758, 18.039], [3.862, 0.607, 16.839], [0.279, 2.816, 12.457], [4.525, 5.323, 21.886], [6.815, 0.316, 14.316], [7.516, 2.46, 14.61], [7.125, 2.258, 16.511], [0.994, 2.08, 19.888], [3.126, 4.962, 17.491], [1.807, 10.588, 16.625], [1.566, 3.643, 16.483], [5.959, 6.818, 20.208], [4.62, 8.166, 14.522], [2.438, 3.816, 19.934], [10.44, 8.115, 14.138], [8.543, 8.245, 14.558], [0.362, 2.563, 17.938], [7.843, 0.518, 16.576], [4.834, 7.693, 18.048], [1.175, 8.094, 16.452], [4.86, 4.802, 16.321], [7.916, 6.694, 13.739]]}, "run_times": ["melt and quench of 2 cells with the learned potential PET-MAD, 64 runs (183 atoms): 2,191 to 5,471 s each on 4 vCPUs (AMD EPYC, Intel Xeon).", "r²SCAN relaxation, 128 runs (183 atoms): 156 to 1,100 s each on 16 vCPUs (AMD EPYC, Intel Xeon).", "HSE06 single point, 4 runs (183 atoms): 549 to 808 s each on 16 vCPUs (AMD EPYC)."]}